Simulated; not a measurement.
{"formula": "CrMn2Pt", "space_group": "P4/mmm", "property": "Bader charges", "method": {"name": "r²SCAN, with Bader's analysis of the density", "program": "our DFT code", "known_error": "In our tests on over 100 crystals, our DFT code's and VASP's mean charges of an element differed by 0.01 e in the median, and by about 0.3 e at most, in perchlorates, where our DFT code's match a calculation with all the electrons."}, "notes": ["A Bader charge is not an oxidation state: in a salt it's usually smaller, and in an alloy it also counts how the atoms share the space.", "Our own script averages the atoms' charges, and gives any maximum of the density on a bond between two like atoms of a non-metal or metalloid to those atoms.", "Electrons between the atoms, as in an electride, count as an atom's unless the density has a maximum there.", "The values leave out spin–orbit coupling.", "The remaining notes are on the crystal's structure and ground state.", "r²SCAN can give a metal moments that are too large, or that the real one lacks, and can choose the wrong order.", "r²SCAN's large moments on Mn made several metals' volumes over 5% too large in our tests."], "structure": {"cell": {"a": 3.944, "c": 3.697}, "sites": [["Cr", "1a", 0, 0, 0], ["Mn", "2e", 0, 0.5, 0.5], ["Pt", "1c", 0.5, 0.5, 0]], "relaxed_in": "r²SCAN", "starting_structure": "a calculated one from the Alexandria database"}, "values": {"mean_charges_e": {"Cr": 0.59, "Mn": 0.53, "Pt": -1.64}, "mean_basin_volumes_Å3": {"Cr": 12.0, "Mn": 11.9, "Pt": 21.8}}, "ground_state": {"method": "r²SCAN", "program": "our DFT code", "energy_above_hull_meV_per_atom": 0, "magnetic_order": "ferrimagnetic"}, "run_times": {"this_property": ["Our DFT code, r²SCAN single point with Bader charges (4 atoms, 3,456 k-points, spin-polarised): 80 s on 4 vCPUs (AMD EPYC)."]}}